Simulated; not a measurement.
{"formula": "PbN2Cl2", "space_group": "C2/m", "property": "effective masses", "method": {"name": "r²SCAN+rVV10 without spin–orbit coupling or phonons, as the bare bands' conductivity masses, averaged over each edge's carriers at 300 K", "program": "The DFT code and BoltzTraP2 26.3.1", "known_error": "Without spin–orbit coupling, masses in compounds of Tl, Pb, Bi, Po or At can be far off, and in our tests on two lead chalcogenides were about four times the measured ones or more."}, "notes": ["The layers lie in the ab plane.", "A carrier's mass is the harmonic mean over directions.", "The distance to the next band is the least at one k-point, among the states within 0.1 eV of the edge.", "Spin–orbit coupling on its heavy atoms can change the masses markedly.", "Values are capped at 50 mₑ. A heavier mass is only rough, and the interpolation's noise can make it far too light.", "Coordinates of k are in the reciprocal axes of the conventional cell.", "The remaining notes are on the crystal's structure and ground state.", "Without spin–orbit coupling, the gap in r²SCAN+rVV10 of a halide of Tl or Pb is typically about 10% too narrow.", "With spin–orbit coupling a gap in r²SCAN+rVV10 is usually too narrow, so it needn't be nearer the real one than the gap without."], "caution": "Some of these results are doubtful; see the notes after them.", "values": {"electron_mass_mₑ": 0.67, "electron_masses_by_direction_mₑ": {"along b": 0.45, "along a": 0.48, "normal to the ab plane": 6.3}, "electron_mass_within_layers_mₑ": 0.46, "electron_density_of_states_mass_mₑ": 0.97, "effective_density_of_conduction_states_at_300_K_per_cm3": 2.4e+19, "conduction_bottom_at": "zone-boundary point k = (0, 0, 0.5)", "distance_to_the_next_conduction_band_eV": 1.69, "hole_mass_mₑ": 2.6, "hole_masses_by_direction_mₑ": {"along a": 1.7, "along b": 1.8, "normal to the ab plane": "over 50"}, "hole_mass_within_layers_mₑ": 1.8, "hole_density_of_states_mass_mₑ": 6.5, "effective_density_of_valence_states_at_300_K_per_cm3": 4.2e+20, "valence_top_at": "near k = (0, 0.67, 0)", "distance_to_the_next_valence_band_eV": 1.08}, "structure": {"cell": {"a": 7.495, "b": 4.347, "c": 8.725, "beta": 99.26}, "sites": [["Pb", "2a", 0, 0, 0], ["N", "4i", 0.0468, 0, 0.458], ["Cl", "4i", 0.3658, 0, 0.1715]], "relaxed_in": "r²SCAN+rVV10", "starting_structure": "a calculated one from the Alexandria database"}, "ground_state": {"method": "r²SCAN+rVV10", "program": "dft", "energy_above_hull_meV_per_atom": 66, "magnetic_order": "none"}, "notes_on_the_results": {"notes": ["Holes, whose edge lies at a point near k = (0, 0.67, 0): 1.72 mₑ along a, 1.78 along b and 500 normal to the ab plane, with a harmonic mean of 2.62. Within the layers the mass runs from 1.72 mₑ along a to 1.78 along b, with a harmonic mean of 1.75. Their density-of-states mass, with all bands and valleys, is 6.53 mₑ. At the edge's own wavevector, the next band lies 1.26 eV lower. Among the states within 0.1 eV of the edge, that vertical distance falls to about 1.08 eV.", "HSE06 puts the valence top near k = (1, 0.33, −0.5), so the holes' masses may differ from these."]}, "run_times": {"this_property": ["r²SCAN+rVV10 single point with band energies, 2 runs (5 atoms, 72 k-points): 7 s (bands at 1 k-point) and 21 s (bands at 116 k-points) on 4 vCPUs (Intel Xeon).", "r²SCAN+rVV10 single point with band energies, 4 runs (5 atoms, 72 k-points): from 7 s (bands at 262 k-points) to 9 s (bands at 320 k-points) on 16 vCPUs, summing to 32 s.", "BoltzTraP2, band interpolation and Boltzmann transport (5 atoms, 2 bands, 623 irreducible k-points): 6 s on 4 vCPUs (AMD EPYC).", "Together these used 11 vCPU-minutes."]}}